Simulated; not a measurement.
{"formula": "K2IrF6", "space_group": "P-3m1", "property": "surface energy and band edges", "of": {"face": "(0 1 -1 1)", "termination": "2 F, with F at 1.00 Å beneath it as cut"}, "method": {"name": "r²SCAN on a slab, with HSE06 for the band edges that are marked so", "program": "dft", "known_error": "Magnets with a gap are untested, and on ten faces of other crystals ionisation energies were on average 0.8 eV too low in r²SCAN and 0.4 eV off in HSE06, and up to 1.7 and 1.1 too low."}, "notes": ["The slab was started in the crystal's magnetic order, and no other was tried at the face.", "The band edges are the crystal's own, and leave out the face's states in the gap.", "The moments are sizes, for each element's outermost atoms, however deep those lie. Each is within a sphere whose radius is about 0.4 of its atom's shortest bond, so a change in that bond at the face changes the value by that alone.", "The cut breaks 25.6 K–F (2.79 to 2.91 Å) bonds per nm², for the two new faces together.", "The slab's atoms weren't shaken in DFT, so any distortion that orders the orbitals at the face may have been missed. In our tests with a U on six faces whose ions have a choice of orbitals, shaking lowered two surface energies, by 12 and 23%.", "The slab is bare and stoichiometric. A learned potential (PET-OMat) chose its cut and starting positions, from which r²SCAN relaxed it, with its middle held. A reconstruction may have been missed.", "The remaining notes are on the crystal's structure and ground state.", "With spin–orbit coupling a gap in r²SCAN is usually too narrow, so it needn't be nearer the real one than the gap without.", "The magnetic orders were compared without spin–orbit coupling, which is strong on Ir, and can change which is lowest.", "r²SCAN can choose the wrong magnetic order, or give one to a crystal that really has none."], "caution": "The crystal's structure or ground state is in some doubt; see the notes after the results.", "structure": {"cell": {"a": 5.766, "c": 4.583}, "sites": [["K", "2d", "1/3", "2/3", 0.2863], ["Ir", "1a", 0, 0, 0], ["F", "6i", 0.1637, 0.8363, 0.7693]], "relaxed_in": "r²SCAN", "starting_structure": "a measured one from the Crystallography Open Database", "slab": {"atoms": 54, "thickness_A": 20.3, "surface_cell": {"a": 5.77, "b": 7.37, "gamma": 113.0}}}, "values": {"surface_energy_J_per_m2": 0.21, "ionisation_energy_eV": 6.49, "electron_affinity_eV": 5.94, "ionisation_energy_hse06_eV": 7.69, "electron_affinity_hse06_eV": 5.55, "gap_at_face_eV": 0.36, "filled_surface_states_above_valence_top_eV": 0.19, "tensile_surface_stress_averaged_over_directions_N_per_m": 0.5, "outer_atoms_move_out_from_slab_middle_A": {"F": -0.01}, "moment_within_spheres_of_topmost_atoms_μB": {"Ir": 0.5}, "their_moment_within_spheres_in_the_crystal_μB": {"Ir": 0.52}}, "ground_state": {"method": "r²SCAN", "program": "dft", "energy_above_hull_meV_per_atom": 0, "magnetic_order": "antiferromagnetic"}, "notes_on_the_results": {"notes": ["The values leave out spin–orbit coupling, which takes the crystal's gap from 0.55 to 0.41 eV, and can move both band edges.", "The remaining notes are on the crystal's structure and ground state.", "Learned potentials relaxed some other structures of this formula and put them higher, and DFT didn't calculate them, so one may still be lower.", "Without a U, the gap in r²SCAN of a compound with moments on an open d shell can be several times too narrow.", "Spin–orbit coupling takes the ground state's largest spin moment from 0.52 to 0.26 μB."]}, "run_times": {"this_property": ["The learned potential PET-OMat, first guess at the structure, which DFT may not use (18 atoms): 9 s on 4 vCPUs (Intel Xeon).", "The learned potential PET-OMat, screening and relaxations of candidate slabs, 4 runs: from 2.1 min (at most 96 atoms, 1 face) to 7.2 min (at most 96 atoms, 10 faces) on 16 vCPUs (AMD EPYC), summing to 17 min.", "r²SCAN relaxation in a fixed cell, 6 runs (spin-polarised, cell with vacuum): from 51 s (54 atoms, 12 k-points, 5 steps) to 3.9 min (90 atoms, 9 k-points, 7 steps) on 16 vCPUs (AMD EPYC), summing to 12 min.", "r²SCAN single point, 12 runs (spin-polarised): from 12 s (18 atoms, 5×5×5 k-mesh) to 3.7 min (90 atoms, 16 k-points, cell with vacuum) on 16 vCPUs (AMD EPYC), summing to 12 min.", "r²SCAN single point with band energies, 4 runs (spin-polarised): from 8 s (18 atoms, 75 k-points, bands at 1 k-point) to 5.8 min (90 atoms, 16 k-points, bands at 20 k-points, cell with vacuum) on 16 vCPUs (AMD EPYC), summing to 11 min.", "r²SCAN single point with band energies (18 atoms, 36 k-points, bands at 1 k-point, spin-polarised): 15 s on 4 vCPUs (AMD EPYC).", "HSE06 single point with band energies (18 atoms, 36 k-points, bands at 1 k-point, spin-polarised): 34 s on 16 vCPUs (AMD EPYC).", "HSE06 single point, 3 runs (spin-polarised, cell with vacuum): from 3.5 min (36 atoms, 9 k-points) to 6.2 min (54 atoms, 9 k-points) on 16 vCPUs (AMD EPYC), summing to 13 min.", "Together these used 18 vCPU-hours.", "These runs were for 3 cuts of its faces together."]}}